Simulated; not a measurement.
{"material": "amorphous SiO₂/largely crystalline HfO₂ with an oxide layer of 75% Ca and 25% Na", "family": "dipole layers between amorphous silica and largely crystalline hafnia", "design": {"dopant": "Ca", "codopant": "Na", "share": 25}, "added_cations_1e14_per_cm2": {"Ca": 5.44, "Na": 1.81}, "method": "Learned potentials made this structure. NEP89 quenched the two films, and PET-MAD relaxed them, and then, with every mass set to 25 u, melted the middle of the stack at 5000 K, held it at 3200 K for 4.5 ps, cooled it to 1400 K in 9 ps and then to 100 K, and relaxed it. r²SCAN at 500 eV (PAW, Γ point, dipole correction) then relaxed it for up to 12 steps, towards 0.12 eV/Å. Atoms tagged 0 stayed where the potentials put them, and those tagged 2 moved as one body. The undoped stacks' and crystalline oxides' values were calculated beforehand in the DFT code, with the same PAW files. A threshold shift is the vacuum step of a blank, which is the same stack with a layer of HfO₂, less this stack's.", "check_against_measurements": "This method missed its check: for six elements, differences between mean shifts were 0.32 V off, where 0.25 was allowed and predicting no change gives 0.44. That supports a large change's direction, and not its size. The other quantities are unchecked. No measured shift was compared for Ca. No measured shift was compared for Na.", "limits": "There is no silicon channel, gate metal or fixed charge, and the layer was put at the interface by hand. The potentials have no explicit long-range electrostatics. PET-MAD's energies favour large dipoles more than r²SCAN's do, so it probably exaggerates differences between layers. The slab's free faces can set its gap. The melt's height is fixed by an assumed volume for each oxide, which the added thickness mostly repeats.", "note": "This is one small glass. Its step scatters from glass to glass by 0.6 to 1.2 V, depending on the layer, so only the mean of many is a prediction. A state's shares are as the DFT code divides it among the atoms, and another division would give other shares.", "zero_of_the_shifts": "The blank only adds HfO₂ to HfO₂, which should shift nothing, yet its vacuum step lies 0.26 ± 0.05 V from that of the stack with no layer, for an unknown cause. So the zero of these shifts is unsure by about that much, and those from the blank were mostly more negative than the measured ones.", "threshold_shift_of_all_cells_V": {"mean": -1.138, "standard_error": 0.086, "cells": 128, "mean_from_the_stack_with_no_layer": -0.874}, "r2SCAN": {"vacuum_step_hafnia_less_silica_eV": -0.245, "slab_gap_eV": 4.335, "highest_filled_state_shares": {"O": 0.95, "Si": 0.0, "Hf": 0.04, "Ca": 0.01, "Na": 0.0}, "lowest_empty_state_shares": {"O": 0.66, "Si": 0.16, "Hf": 0.04, "Ca": 0.1, "Na": 0.04}, "threshold_shift_V": -1.65, "largest_force_left_eV_per_angstrom": 0.069, "dopants": {"Ca": {"effective_coordination_number": 4.82, "oxygen_bond_angstrom": 2.332, "share_of_its_oxygens_on_Si": 0.64, "share_of_its_oxygens_on_Hf": 0.5}, "Na": {"effective_coordination_number": 4.3, "oxygen_bond_angstrom": 2.358, "share_of_its_oxygens_on_Si": 1.0, "share_of_its_oxygens_on_Hf": 0.11}}, "Si_O_Si_bridges": 42, "oxygens_on_one_Si": 13, "O_O_bonds": 0}, "structure_from_the_learned_potentials": {"cell_angstrom": [10.5, 10.5, 29.0], "elements": "O O O O Si Si O Si Si Si Si O O Si O O O O Si O O O Si O O O Si Si O Si Si Si Si O O O O Si O O O Si O Si O O O O Si O O O O O O Si Si O Si O O O O O Si O O O O Si O O Hf O O O O O O O O O O O O O O Hf O Hf O Hf O O Hf O O O O O Hf Hf O Hf O O O O O Hf O Hf Hf Hf O Hf O Hf O Hf O O O O O O Hf Hf Hf O Hf O O O Hf Hf Hf O O O O Hf Hf O Ca Ca O Ca Na O Ca O O Na O Ca O Ca O", "tags": "111001101011111101001001001001000101011101111011100000110100111010100101112111121122211222112212121121212222222112221212121211122212112121121112111111111111111", "positions_angstrom": [[1.241, 4.114, 11.427], [1.135, 6.558, 13.059], [8.549, 0.966, 17.809], [1.158, 9.436, 7.565], [10.282, 9.322, 8.372], [7.674, 6.825, 12.6], [9.384, 1.638, 15.325], [3.871, 9.848, 6.88], [0.822, 0.269, 10.86], [7.702, 5.45, 6.831], [3.784, 0.215, 9.774], [3.981, 7.573, 10.772], [0.54, 6.423, 10.508], [10.478, 6.746, 11.998], [5.346, 8.144, 12.901], [0.292, 1.794, 10.848], [6.388, 6.367, 6.632], [4.664, 10.056, 11.0], [8.786, 3.986, 9.224], [4.925, 8.612, 6.71], [10.325, 4.405, 9.182], [4.45, 1.598, 9.201], [5.206, 7.167, 7.393], [9.89, 2.749, 13.055], [5.641, 7.363, 8.958], [8.546, 9.056, 5.792], [5.077, 6.5, 13.279], [4.771, 2.083, 7.688], [7.656, 3.997, 6.097], [1.035, 4.954, 10.035], [1.164, 9.407, 5.954], [3.706, 4.853, 8.288], [9.131, 0.048, 6.195], [4.801, 5.062, 9.528], [3.899, 6.18, 7.352], [8.064, 3.692, 10.584], [9.299, 10.493, 7.824], [0.787, 2.697, 12.136], [7.416, 2.255, 13.666], [4.79, 5.606, 11.926], [9.624, 7.906, 7.911], [8.921, 1.652, 13.732], [1.331, 6.372, 15.804], [5.982, 2.31, 14.661], [8.808, 0.094, 13.243], [0.422, 7.996, 5.546], [2.363, 0.418, 10.471], [6.825, 6.765, 11.128], [5.198, 6.48, 10.382], [3.931, 3.467, 7.456], [6.352, 2.299, 7.556], [4.395, 0.877, 6.645], [0.125, 0.099, 5.488], [2.744, 9.601, 5.695], [9.894, 8.25, 11.786], [9.924, 9.325, 13.023], [9.46, 7.758, 6.275], [8.078, 8.156, 13.412], [7.792, 2.586, 6.902], [8.871, 6.288, 6.055], [9.052, 5.946, 12.365], [1.977, 2.248, 13.089], [6.626, 5.996, 13.599], [8.246, 1.367, 5.912], [4.159, 8.741, 11.871], [8.867, 2.793, 8.113], [0.625, 10.301, 12.386], [2.251, 5.004, 8.987], [7.91, 5.144, 8.437], [9.353, 0.43, 16.459], [3.472, 9.816, 8.468], [0.055, 9.722, 9.885], [2.092, 7.665, 14.511], [2.984, 9.026, 12.92], [1.392, 9.496, 23.509], [3.065, 7.62, 17.836], [5.935, 0.618, 17.884], [3.084, 6.042, 19.894], [5.584, 9.428, 19.716], [6.634, 5.998, 23.512], [3.106, 9.444, 19.711], [0.333, 0.32, 17.099], [1.706, 7.746, 21.692], [9.45, 9.501, 23.46], [9.446, 6.005, 23.467], [8.231, 2.405, 19.864], [0.259, 2.498, 19.428], [5.487, 0.748, 23.081], [4.237, 4.255, 21.499], [8.079, 6.001, 21.99], [2.402, 9.257, 15.742], [4.416, 7.665, 19.304], [4.236, 0.748, 21.494], [6.962, 4.25, 21.696], [7.25, 6.219, 18.002], [6.961, 0.749, 21.696], [0.372, 5.977, 19.449], [4.192, 6.008, 23.457], [8.35, 6.032, 19.797], [5.501, 5.723, 18.998], [5.49, 4.25, 23.084], [4.332, 0.716, 19.316], [6.96, 7.75, 21.699], [4.101, 4.282, 19.395], [1.71, 0.748, 21.692], [9.489, 0.75, 21.506], [9.448, 2.499, 23.461], [6.635, 9.5, 23.512], [1.707, 4.252, 21.686], [2.824, 9.497, 21.976], [4.193, 9.501, 23.449], [9.808, 0.78, 19.506], [1.957, 9.406, 17.78], [0.244, 0.748, 23.087], [9.488, 4.252, 21.507], [5.486, 7.749, 23.085], [3.055, 0.659, 17.781], [0.245, 4.249, 23.088], [5.312, 0.829, 14.628], [0.242, 7.747, 23.09], [0.455, 9.629, 19.479], [1.391, 5.994, 23.51], [8.361, 9.62, 19.87], [1.391, 2.502, 23.503], [7.975, 6.053, 16.175], [3.064, 2.455, 19.855], [6.999, 2.396, 18.116], [2.827, 6.0, 21.979], [8.077, 9.5, 21.988], [4.194, 2.5, 23.448], [9.66, 4.264, 19.313], [6.635, 2.499, 23.508], [6.67, 2.76, 16.096], [5.931, 7.868, 17.752], [8.079, 2.499, 21.987], [9.889, 7.812, 19.43], [2.826, 2.501, 21.974], [2.97, 4.42, 17.753], [5.432, 2.719, 19.2], [9.489, 7.746, 21.506], [0.164, 4.362, 17.471], [1.634, 5.986, 17.755], [7.007, 9.47, 18.335], [4.236, 7.748, 21.496], [1.757, 2.525, 17.825], [8.891, 4.135, 15.898], [0.51, 7.853, 17.708], [6.466, 3.877, 12.042], [3.064, 4.326, 13.37], [3.859, 6.5, 14.294], [2.954, 0.461, 14.151], [5.128, 3.382, 13.858], [8.444, 7.903, 18.038], [8.2, 7.171, 9.5], [8.359, 9.732, 16.034], [6.722, 9.592, 14.377], [0.142, 8.752, 14.338], [9.497, 7.652, 15.931], [8.019, 4.179, 18.004]]}, "structure_after_r2SCAN": {"cell_angstrom": [10.5, 10.5, 29.0], "elements": "O O O O Si Si O Si Si Si Si O O Si O O O O Si O O O Si O O O Si Si O Si Si Si Si O O O O Si O O O Si O Si O O O O Si O O O O O O Si Si O Si O O O O O Si O O O O Si O O Hf O O O O O O O O O O O O O O Hf O Hf O Hf O O Hf O O O O O Hf Hf O Hf O O O O O Hf O Hf Hf Hf O Hf O Hf O Hf O O O O O O Hf Hf Hf O Hf O O O Hf Hf Hf O O O O Hf Hf O Ca Ca O Ca Na O Ca O O Na O Ca O Ca O", "tags": "111001101011111101001001001001000101011101111011100000110100111010100101112111121122211222112212121121212222222112221212121211122212112121121112111111111111111", "positions_angstrom": [[1.14, 4.194, 11.407], [1.027, 6.665, 12.938], [8.076, 1.04, 17.548], [1.158, 9.436, 7.565], [10.282, 9.322, 8.372], [7.527, 6.71, 12.557], [9.04, 1.753, 15.113], [3.871, 9.848, 6.88], [0.824, 0.369, 10.791], [7.702, 5.45, 6.831], [3.773, 0.221, 9.769], [3.874, 7.599, 10.648], [0.462, 6.508, 10.418], [10.352, 6.838, 11.902], [5.199, 8.055, 12.832], [0.22, 1.859, 10.786], [6.388, 6.367, 6.632], [4.604, 10.036, 11.006], [8.786, 3.986, 9.224], [4.925, 8.612, 6.71], [10.316, 4.427, 9.147], [4.45, 1.598, 9.201], [5.206, 7.167, 7.393], [9.634, 2.84, 12.878], [5.641, 7.363, 8.958], [8.546, 9.056, 5.792], [4.933, 6.418, 13.24], [4.771, 2.083, 7.688], [7.656, 3.997, 6.097], [0.997, 5.029, 10.006], [1.164, 9.407, 5.954], [3.706, 4.853, 8.288], [9.131, 0.048, 6.195], [4.821, 5.036, 9.5], [3.899, 6.18, 7.352], [8.017, 3.669, 10.553], [9.299, 10.493, 7.824], [0.602, 2.792, 12.097], [7.118, 2.105, 13.35], [4.585, 5.632, 11.837], [9.624, 7.906, 7.911], [8.684, 1.703, 13.505], [1.007, 6.396, 15.647], [5.702, 2.284, 14.373], [8.763, 0.136, 12.997], [0.422, 7.996, 5.546], [2.358, 0.561, 10.413], [6.708, 6.702, 11.077], [5.115, 6.494, 10.365], [3.931, 3.467, 7.456], [6.352, 2.299, 7.556], [4.395, 0.877, 6.645], [0.125, 0.099, 5.488], [2.744, 9.601, 5.695], [9.726, 8.344, 11.734], [9.96, 9.457, 12.902], [9.46, 7.758, 6.275], [7.829, 8.001, 13.432], [7.792, 2.586, 6.902], [8.871, 6.288, 6.055], [8.97, 5.973, 12.241], [1.71, 2.341, 13.136], [6.466, 5.796, 13.454], [8.246, 1.367, 5.912], [4.027, 8.696, 11.826], [8.867, 2.793, 8.113], [0.686, 10.371, 12.318], [2.251, 5.004, 8.987], [7.91, 5.144, 8.437], [8.932, 0.531, 16.229], [3.472, 9.816, 8.468], [0.092, 9.761, 9.867], [1.931, 7.657, 14.486], [2.858, 9.009, 12.854], [0.831, 9.588, 23.272], [2.581, 7.689, 17.632], [5.439, 0.716, 17.664], [2.519, 6.117, 19.64], [5.049, 9.521, 19.495], [6.073, 6.089, 23.275], [2.57, 9.544, 19.471], [-0.105, 0.387, 16.882], [1.145, 7.837, 21.456], [8.888, 9.592, 23.223], [8.885, 6.097, 23.23], [7.68, 2.466, 19.616], [-0.28, 2.589, 19.195], [4.926, 0.84, 22.844], [3.675, 4.347, 21.262], [7.517, 6.093, 21.753], [2.143, 9.313, 15.613], [3.915, 7.734, 19.088], [3.675, 0.84, 21.258], [6.401, 4.342, 21.46], [6.735, 6.322, 17.768], [6.4, 0.841, 21.459], [-0.18, 6.073, 19.27], [3.631, 6.1, 23.221], [7.802, 6.146, 19.558], [4.976, 5.815, 18.79], [4.929, 4.341, 22.847], [3.816, 0.838, 19.077], [6.399, 7.842, 21.462], [3.588, 4.362, 19.164], [1.148, 0.84, 21.455], [8.928, 0.841, 21.269], [8.887, 2.591, 23.224], [6.074, 9.592, 23.275], [1.146, 4.344, 21.45], [2.263, 9.589, 21.739], [3.632, 9.592, 23.212], [9.284, 0.864, 19.291], [1.485, 9.485, 17.595], [-0.317, 0.839, 22.85], [8.927, 4.344, 21.27], [4.925, 7.841, 22.848], [2.563, 0.769, 17.544], [-0.317, 4.34, 22.851], [5.018, 0.819, 14.396], [-0.319, 7.838, 22.854], [-0.082, 9.714, 19.274], [0.83, 6.086, 23.274], [7.82, 9.718, 19.637], [0.83, 2.593, 23.267], [7.523, 6.142, 15.981], [2.538, 2.542, 19.62], [6.517, 2.474, 17.868], [2.266, 6.091, 21.742], [7.515, 9.591, 21.752], [3.633, 2.592, 23.212], [9.132, 4.361, 19.091], [6.074, 2.591, 23.271], [6.363, 2.788, 15.788], [5.407, 7.946, 17.548], [7.518, 2.591, 21.75], [9.35, 7.915, 19.193], [2.264, 2.593, 21.737], [2.466, 4.48, 17.527], [4.908, 2.826, 18.894], [8.928, 7.838, 21.269], [-0.342, 4.472, 17.28], [1.154, 6.06, 17.633], [6.462, 9.554, 18.12], [3.675, 7.84, 21.26], [1.227, 2.607, 17.568], [8.433, 4.229, 15.699], [0.026, 7.93, 17.494], [6.126, 3.797, 11.679], [2.828, 4.375, 13.34], [3.717, 6.441, 14.264], [2.704, 0.476, 14.105], [4.874, 3.344, 13.533], [7.929, 8.026, 17.774], [8.03, 7.26, 9.446], [7.996, 9.852, 15.688], [6.572, 9.736, 13.9], [-0.016, 8.819, 14.249], [9.034, 7.757, 15.658], [7.498, 4.271, 17.781]]}, "run_times": ["melt and quench of 2 cells with the learned potential PET-MAD, 64 runs (159 atoms): 2,047 to 5,089 s each on 4 vCPUs (AMD EPYC, Intel Xeon).", "r²SCAN relaxation, 128 runs (159 atoms): 94 to 1,174 s each on 16 vCPUs (AMD EPYC, Intel Xeon).", "HSE06 single point, 4 runs (159 atoms): 416 to 817 s each on 16 vCPUs (AMD EPYC, Intel Xeon)."]}